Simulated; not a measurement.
{"formula": "Sc2RuAg", "space_group": "Fm-3m", "property": "Bader charges", "method": {"name": "r²SCAN, with Bader's analysis of the density", "program": "our DFT code", "known_error": "In our tests on over 100 crystals, our DFT code's and VASP's mean charges of an element differed by 0.01 e in the median, and by about 0.3 e at most, in perchlorates, where our DFT code's match a calculation with all the electrons."}, "notes": ["A Bader charge is not an oxidation state: in a salt it's usually smaller, and in an alloy it also counts how the atoms share the space.", "Our own script averages the atoms' charges, and gives any maximum of the density on a bond between two like atoms of a non-metal or metalloid to those atoms.", "Electrons between the atoms, as in an electride, count as an atom's unless the density has a maximum there."], "values": {"mean_charges_e": {"Sc": 1.52, "Ru": -1.86, "Ag": -1.17}, "mean_basin_volumes_Å3": {"Sc": 10.9, "Ru": 26.8, "Ag": 22.8}}, "structure": {"cell": {"a": 6.582}, "sites": [["Sc", "8c", 0.25, 0.25, 0.25], ["Ru", "4a", 0, 0, 0], ["Ag", "4b", 0.5, 0.5, 0.5]], "relaxed_in": "r²SCAN", "starting_structure": "a calculated one from the Materials Project"}, "ground_state": {"method": "r²SCAN", "program": "our DFT code", "energy_above_hull_meV_per_atom": 80, "magnetic_order": "none"}, "notes_on_the_results": {"notes": ["The remaining notes are on the crystal's structure and ground state.", "The crystal lies 80 meV per atom above another structure of this formula, one from OQMD in space group P4/mmm."]}, "run_times": {"this_property": ["Our DFT code, r²SCAN single point with Bader charges (4 atoms, 14×14×14 k-mesh): 10 s on 4 vCPUs (AMD EPYC)."]}}